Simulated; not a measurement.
{"title": "Selective deposition: a molecule's loss from a full layer of iPrOH [isopropanol] on bare Ru(0001), by heat", "notation": "A star marks what is bound to the surface. Where an atom or a bond is called the face's, it may be the layer's.", "scope": "Only a few sorts of loss were searched, and “the by-product” is whatever leaves the layer. The molecule's going back as it came isn't among them. What a scission leaves on the metal wasn't followed further. No other isomer of what leaves was searched.", "series": [{"series": "Selective deposition: a molecule's loss from a layer of iPrOH [isopropanol] on each surface, by heat", "what_changes": "the surface"}, {"series": "Selective deposition: a molecule's loss from a layer of each inhibitor on bare Ru(0001), by heat", "what_changes": "the inhibitor"}], "method": {"slab": "The slab was cut from the bulk crystal, with 4 atomic layers. The lowest 2 are held at the bulk's places. Its pattern was then repeated in a wider cell. It carries a layer of C₃H₇O from iPrOH, held by O–Ru bonds (iPrOH → C₃H₇O* + ½ H₂), with 6 in the cell, or 3.8 per nm². Learned potentials proposed that packing, and it's full by our own criterion. For each sort of loss up to three molecules were tried, from the half that the potential finds better held (or the nearest pairs, for a disulfide), and the easiest is given. A weaker one may go sooner, and the last ones later. For this record DFT relaxed all but the 50 held atoms of the slab's 166 (Ru₁₀₀C₁₈H₄₂O₆), in a periodic cell of 13.49 by 13.49 Å at 120° (1.57 nm²) that is 27.5 Å high.", "dft": "Plane-wave PAW DFT, with a cutoff of 540 eV (around which the plane waves fade out), a 2×2 mesh of k-points shifted from Γ by 0.5 and 0.5 of a step, Gaussian smearing of 0.2 eV and a dipole correction. Each gas is one molecule in a box, at the same cutoff. Structures were converged on r²SCAN+rVV10's own forces, to 0.03 eV/Å unless a doubt says otherwise, by our optimiser, in which a learned potential only chooses the next point. Each energy is then a single point with a search for lower electronic states, magnetic ones included. The values in optB88-vdW, rev-vdW-DF2 and RPBE are such single points on r²SCAN+rVV10's structures, and not those methods' own minima or saddles. RPBE has no dispersion term, so can put a state that dispersion binds, as it does a large adsorbed molecule, far too high.", "search_for_reactions": "The sorts of reaction were chosen by rule, from the molecule's groups and the face's sites. Each was searched with the potential PET-MAD (PET-MAD-S 1.6, learned from r²SCAN without spin), with D3(BJ) added, from many conformers at a few sites of each kind, by climbing from half-made bonds and by driving them. DFT followed the likeliest paths of the likeliest sorts, going by their tops and by how firmly their products are held. A product is its own path's, and a lower one may lie at another site. A saddle has a negative curvature in DFT, and was followed down on both sides. No barrier was searched for between the layer and a path's own start. A lower path, or another reaction altogether, may exist.", "warnings": "The optimiser's points go through the program's interface for dynamics, which can warn of a trajectory's energy whenever the search jumps to an unrelated structure. A real change of electronic state at a given structure shows against its single point, and is then listed as a doubt.", "states": "All of these are r²SCAN+rVV10's, unless a key names another method. An atom's number is its place in the cell, and a bonded neighbour is any atom within about 1.3 times the sum of the covalent radii, which at a saddle can be a mere contact. Energies count from the surface before the step, with any arriving gas far away. An imaginary wavenumber is from DFT's curvature along a direction that the optimiser's model gave, so its size is a lower limit. Where a molecule has no bound empty level, its LUMO is a state of its box. The dipole is the whole cell's, and is positive where its positive end is on top. Lists of vibrations hold the other atoms still, and so can give a smaller imaginary one. Positions are those of the molecule and the atoms that hold it, with the vacuum along +z."}, "known_errors": ["This method's transition states missed our check against measurements: r²SCAN+rVV10 put 18 of 19, mostly of small molecules on silicon and metals, lower against the gas than experiments do, and was off by 0.38 eV on average (76% of their mean size, or 3.7 decades in a rate at 250 °C), and rev-vdW-DF2 by 0.30 eV (59%). A second check judged r²SCAN+rVV10's mean errors by pass marks that we fixed beforehand. Its measurements are mostly of small molecules, and its desorptions mostly of weakly bound ones, near 200 K. The 55 free-energy barriers to desorption from metals were 22% off, mostly too high, which passes, but is no better than guessing one value for all (rev-vdW-DF2 was 30% off, mostly too low, and misses). Without Au and Ag r²SCAN+rVV10's error is 32%, which would miss. The 31 on bare oxides and graphite were 18% off, which passes (rev-vdW-DF2 was 29% off, and misses). The 20 prefactors of desorption were 1.5 decades off, mostly too high, which only just passes, but is no better than guessing one value for all. The 16 free-energy barriers to a first reaction on metals were 26% off, mostly too low, which misses (rev-vdW-DF2 was 26% off, mostly too low, and misses). The 14 free-energy barriers to a layer's decomposition on metals were 51% off, mostly too high, which misses, and is no better than guessing one value for all (rev-vdW-DF2 was 50% off, and misses). The worst was four times too high, in a perfect layer that left its fragments no free site, and 3 more layers gave no value. The 10 chances that a precursor reacts at a collision were 4.2 decades off, too high in 8, which misses, and is no better than guessing one value for all (rev-vdW-DF2 was 4.0 decades off, too high in 8, and misses). About half of those references are our estimates from the dose that saturates a face, whereas the calculation is for its best site. The 12 chances that H₂ or CH₄ reacts at a collision with a metal were 1.6 decades off, too high in 12, which passes (rev-vdW-DF2 was 1.0 decades off, too high in 10, and passes). The 43 full layers' densities were 27% off, which misses. On metals the outcome was right for 42 of 43 molecules that react on heating, and 18 of 27 that leave whole, which misses. Another 5 of its slowest cases hadn't ended. No rate was checked for a precursor of Mo, Ru or Hf, on a native oxide, or for any precursor on a layer.", "Outside the rates, energies are electronic ones, extrapolated to no smearing, with no zero-point, thermal or entropy terms and no spin–orbit coupling. They hold for this slab and coverage, and the slab's size wasn't varied for this case.", "The layer is one small, perfect patch, and its neighbours' rearranging adds noise to every energy. A molecule beside a gap, a step or an earlier loss may go much sooner. One that has made further bonds to the face or to its neighbours, which this layer leaves out, may go much later.", "These are calculated steps on ideal slabs, and no forecast of whether or where a film grows, even where the methods agree. A rule that we built on such steps called 22 of 50 published cases of selective deposition rightly (44%), where always saying “no selectivity” gets 25."], "doubts": ["Some of these results are doubtful; see the notes after them."], "reactions": [{"sort": "loss of a β hydrogen", "equation": "C₃H₇O* → C₃H₆O + H*", "reacting_bonds": {"where_the_path's_search_began": "with that hydrogen brought to a Ru atom bonded to one O and nine Ru, for the third molecule that was tried", "bonds_to_break": ["C135–H141"], "pairs_that_the_search_drew_together": ["H141–Ru77"], "bonds_free_to_break_or_stay": ["O137–Ru76", "O137–Ru77", "O137–Ru81"]}, "outcome": "One saddle was found on the path.", "doubts": ["Some of these results are doubtful; see the notes after them."], "values": [{"quantity": "energy of the highest saddle, from the surface before it", "eV": {"r²SCAN+rVV10": 0.93, "optB88-vdW": 0.92, "rev-vdW-DF2": 0.89, "RPBE": 0.85}, "agreement": "The slab's 3 methods with dispersion agree on the sign, and span 0.04 eV, or 4% of r²SCAN+rVV10's value. RPBE, without dispersion, has the same sign as r²SCAN+rVV10."}, {"quantity": "reaction energy with all the products on the surface, from the surface before it", "eV": {"r²SCAN+rVV10": 0.25, "optB88-vdW": 0.24, "rev-vdW-DF2": 0.2, "RPBE": -0.09}, "agreement": "The slab's 3 methods with dispersion agree on the sign, and span 0.05 eV, or 20% of r²SCAN+rVV10's value. RPBE, without dispersion, has the opposite sign to r²SCAN+rVV10."}, {"quantity": "reaction energy with the by-product in the gas, from the surface before it", "eV": {"r²SCAN+rVV10": 1.16, "optB88-vdW": 1.09, "rev-vdW-DF2": 0.92, "RPBE": -0.56}, "agreement": "The slab's 3 methods with dispersion agree on the sign, and span 0.24 eV, or 21% of r²SCAN+rVV10's value. RPBE, without dispersion, has the opposite sign to r²SCAN+rVV10."}, {"quantity": "desorption energy of the by-product, which includes the surface's relaxation afterwards, with no barrier searched for", "eV": {"r²SCAN+rVV10": 0.91, "optB88-vdW": 0.85, "rev-vdW-DF2": 0.72, "RPBE": -0.47}, "agreement": "The slab's 3 methods with dispersion agree on the sign, and span 0.19 eV, or 21% of r²SCAN+rVV10's value. RPBE, without dispersion, has the opposite sign to r²SCAN+rVV10."}], "states": [{"state": "the path's start", "is": "a minimum", "energy_eV": 0.45, "lengths_Å": {"C135–H141": 1.14, "H141–Ru77": 2.22, "O137–Ru76": 3.28, "O137–Ru77": 3.31, "O137–Ru81": 2.0}}, {"state": "the saddle", "is": "a saddle", "energy_eV": 0.93, "lengths_Å": {"C135–H141": 1.79, "H141–Ru77": 1.71, "O137–Ru76": 3.25, "O137–Ru77": 3.33, "O137–Ru81": 2.14}, "imaginary_wavenumber_per_cm": 470, "bonded_neighbours_Å": {"Ru76": "9 Ru at 2.55 to 2.73", "Ru77": "H141 1.71, 9 Ru at 2.58 to 2.74", "Ru81": "O137 2.14, 9 Ru at 2.59 to 2.76", "C135": "O137 1.27, C134 1.50, C136 1.50", "O137": "C135 1.27, Ru81 2.14", "H141": "Ru77 1.71"}, "bader_charges_e": {"Ru76": 0.01, "Ru77": 0.04, "Ru81": 0.2, "C135": 0.89, "O137": -1.2, "H141": -0.23}, "work_function_eV": 3.06, "dipole_e_Å": 1.81}, {"state": "the path's end", "is": "a minimum", "energy_eV": 0.25, "lengths_Å": {"C135–H141": 3.5, "H141–Ru77": 1.88, "O137–Ru76": 3.3, "O137–Ru77": 3.57, "O137–Ru81": 2.15}, "bonded_neighbours_Å": {"Ru76": "H141 1.92, 9 Ru at 2.55 to 2.73", "Ru77": "H141 1.88, 9 Ru at 2.56 to 2.72", "Ru81": "O137 2.15, 9 Ru at 2.61 to 2.75", "C135": "O137 1.24, C134 1.48, C136 1.49", "O137": "C135 1.24, Ru81 2.15", "H141": "Ru77 1.88, Ru97 1.89, Ru76 1.92"}, "bader_charges_e": {"Ru76": 0.07, "Ru77": 0.03, "Ru81": 0.16, "C135": 0.93, "O137": -1.19, "H141": -0.3}, "work_function_eV": 2.89, "dipole_e_Å": 1.96, "other_bonds_since_the_reactants": "Ru76–H141 and Ru97–H141 formed"}, {"state": "the surface after the step", "is": "a minimum", "lengths_Å": {"H141–Ru77": 1.88}, "bonded_neighbours_Å": {"Ru76": "H141 1.91, 9 Ru at 2.55 to 2.77", "Ru77": "H141 1.88, 9 Ru at 2.56 to 2.75", "Ru81": "9 Ru at 2.57 to 2.71", "H141": "Ru97 1.88, Ru77 1.88, Ru76 1.91"}, "bader_charges_e": {"Ru76": 0.05, "Ru77": 0.03, "Ru81": -0.06, "H141": -0.3}, "work_function_eV": 3.31, "dipole_e_Å": 1.6, "other_bonds_since_the_reactants": "Ru76–H141 and Ru97–H141 formed"}, {"state": "the leaving gas", "is": "a molecule of C₃H₆O", "bonded_neighbours_Å": {"C135": "O137 1.21, C136 1.51, C134 1.51", "O137": "C135 1.21"}, "bader_charges_e": {"C135": 1.07, "O137": -1.19}, "homo_lumo_gap_eV": {"r²SCAN+rVV10": 4.62}}], "vibrations_at_its_top": {"method": "r²SCAN+rVV10, harmonic, with imaginary wavenumbers written as negative", "moving_atoms": "C3H7O", "zero_point_energy_less_the_reactants_eV": -0.21, "wavenumbers_per_cm": [3185, 3134, 3095, 2998, 2989, 2764, 1587, 1475, 1470, 1461, 1422, 1386, 1364, 1335, 1217, 1047, 1019, 937, 889, 818, 648, 579, 510, 400, 320, 261, 201, 185, 136, 133, 112, 84, -474]}, "positions_Å": {"the saddle": "Ru76 12.12 0.78 12.29; Ru77 9.47 0.78 12.32; Ru81 10.81 3.12 12.35; C134 8.59 2.91 15.12; C135 9.96 2.30 15.09; C136 10.30 1.46 16.29; O137 10.91 2.86 14.47; H138 7.80 2.16 15.08; H139 8.49 3.47 16.06; H140 8.47 3.66 14.31; H141 9.56 0.92 14.02; H142 11.15 0.82 16.09; H143 10.57 2.15 17.09; H144 9.45 0.86 16.62", "the surface after the step": "Ru76 12.11 0.83 12.31; Ru77 9.46 0.82 12.31; Ru81 10.80 3.13 12.31; Ru97 10.79 -1.58 12.35; H141 10.77 -0.01 13.38"}, "notes_on_the_results": {"doubts": ["The path's start lies 0.45 eV above the surface before the step. No path up to it was converged, so a higher saddle may lie there."]}}, {"sort": "O–C scission, with which other bonds in the layer change too", "equation": "C₃H₇O* → C₃H₆ + O* + H*", "reacting_bonds": {"where_the_path's_search_began": "with the C brought to a Ru atom bonded to one O and nine Ru, for the first molecule that was tried", "bonds_to_break": ["O115–C113"], "pairs_that_the_search_drew_together": ["C113–Ru93"]}, "outcome": "One saddle was found on the path.", "doubts": ["Some of these results are doubtful; see the notes after them."], "values": [{"quantity": "energy of the highest saddle, from the surface before it", "eV": {"r²SCAN+rVV10": 1.24, "optB88-vdW": 1.11, "rev-vdW-DF2": 1.11, "RPBE": 1.05}, "agreement": "The slab's 3 methods with dispersion agree on the sign, and span 0.13 eV, or 10% of r²SCAN+rVV10's value. RPBE, without dispersion, has the same sign as r²SCAN+rVV10."}, {"quantity": "reaction energy with all the products on the surface, from the surface before it", "eV": {"r²SCAN+rVV10": 0.13, "optB88-vdW": 0.05, "rev-vdW-DF2": 0.04, "RPBE": -0.44}, "agreement": "The slab's 3 methods with dispersion agree on the sign, and span 0.09 eV, or 69% of r²SCAN+rVV10's value. RPBE, without dispersion, has the opposite sign to r²SCAN+rVV10."}], "states": [{"state": "the saddle", "is": "a saddle", "energy_eV": 1.24, "lengths_Å": {"O115–C113": 2.53, "C113–Ru93": 3.69}, "imaginary_wavenumber_per_cm": 575, "bonded_neighbours_Å": {"Ru93": "H120 1.89, O115 2.02, 9 Ru at 2.63 to 2.85", "C113": "H119 1.08, C114 1.39, C112 1.48", "O115": "Ru97 1.97, Ru92 1.97, Ru93 2.02"}, "bader_charges_e": {"Ru93": 0.2, "C113": 0.0, "O115": -0.92}, "work_function_eV": 3.28, "dipole_e_Å": 1.62, "other_bonds_since_the_reactants": "Ru93–H120 formed, and C114–H120 parted"}, {"state": "the path's end", "is": "a minimum", "energy_eV": 0.13, "lengths_Å": {"O115–C113": 3.14, "C113–Ru93": 4.29}, "bonded_neighbours_Å": {"Ru93": "H120 1.86, O115 2.01, 9 Ru at 2.60 to 2.81", "C113": "H119 1.09, C114 1.33, C112 1.49", "O115": "Ru97 1.99, Ru92 1.99, Ru93 2.01"}, "bader_charges_e": {"Ru93": 0.29, "C113": -0.02, "O115": -0.93}, "work_function_eV": 3.47, "dipole_e_Å": 1.46, "other_bonds_since_the_reactants": "Ru89–H120, Ru93–H120 and Ru94–H120 formed, and C114–H120 parted"}], "notes_on_the_results": {"doubts": ["By the path's end, C114–H120 parted too. The energies include that.", "At the saddle none of the step's own bonds is clearly forming or breaking: each is either well beyond a bond's length or little changed by the unstable mode, in which H120 moves most. So it's either a very loose saddle or that of another motion on the way, such as a group's turning. Values that rest on it are this path's, and a better path may lie lower."]}}], "other_sorts_that_were_searched": [{"sort": "loss of an alkene", "equation": "C₃H₇O* → C₃H₆ + O* + H*", "outcome": "The potential ranked it behind those above, so DFT didn't follow it."}], "rates": {"about": "Rates are by transition-state theory, from each named method's energies on r²SCAN+rVV10's structures, with a value for each temperature. The spread is the range of the methods' logarithms. rev-vdW-DF2 and optB88-vdW are close kin, so their agreement shows little. Gases are ideal, with their translation, rigid rotation, symmetry number and spin. Calculated vibrations are r²SCAN+rVV10's harmonic ones, of the whole molecule and of the surface's light atoms that it engages. A small imaginary one counts as real, and any under 50 cm⁻¹ is raised to that. Estimated vibrations come from a rule of ours, which turns a gas's rigid motions into soft vibrations and is fitted to calculated ones, so their prefactors are only typical ones. On 919 calculated states, most of them outside that fit, it misses the free energy's thermal part by 12% on average (about 13-fold in a rate at 280 °C), and by far more with bulky ligands, so it's shifted to match a like calculated state where there is one. Every site is taken to cover 0.2 nm², to match the calculated one, to ignore its neighbours and to trap each molecule that strikes it while it's empty. Desorption follows from that by detailed balance. “At once” marks a constant over kT/h, about 10¹³ s⁻¹, where this theory fails and no spread is given. A reaction's rate is how fast an unreacted site is converted for good, if that were its only reaction. A product can fall back until its by-product leaves, or until a further step uses it up, which is assumed to take a second. Only the time that a site spends unreacted is counted, so a rate can exceed that step's. A layer's group that leaves as a molecule counts as lost only once it's in the gas. Tunnelling, other conformers and a weakly bound molecule's free gliding are left out, so the spread isn't the whole error. These are single steps on an ideal face, and not rates of growth.", "celsius": [150, 250, 350, 450], "reactions": [{"equation": "C₃H₇O* → C₃H₆O + H*", "vibrations": "calculated", "over_its_transition_state": {"log10_prefactor_per_second_at_250_C": 13.3, "arrhenius_activation_energy_eV_at_250_C": {"r²SCAN+rVV10": 0.77, "rev-vdW-DF2": 0.73, "optB88-vdW": 0.76}, "log10_rate_constant_per_second": {"r²SCAN+rVV10": [4.2, 5.9, 7.1, 8.0], "rev-vdW-DF2": [4.6, 6.3, 7.4, 8.2], "optB88-vdW": [4.2, 5.9, 7.1, 8.0], "spread": [0.4, 0.4, 0.3, 0.2]}}, "desorption_of_its_by_product": {"log10_prefactor_per_second_at_250_C": 17.3, "arrhenius_activation_energy_eV_at_250_C": {"r²SCAN+rVV10": 0.84, "rev-vdW-DF2": 0.65, "optB88-vdW": 0.78}, "log10_rate_constant_per_second": {"r²SCAN+rVV10": [7.4, 9.3, 10.6, 11.5], "rev-vdW-DF2": [9.6, 11.1, 12.1, 12.8], "optB88-vdW": [8.1, 9.9, 11.1, 11.9], "spread": [2.2, 1.8, 1.5, 1.3]}}}, {"equation": "C₃H₇O* → C₃H₆ + O* + H*", "note": "By r²SCAN+rVV10 at 250 °C its product mostly falls back, so its rate rests on the assumed further step, and would be higher if that is quicker, as when its parts move apart on the metal or one of them desorbs.", "vibrations": "estimated", "over_its_transition_state": {"log10_prefactor_per_second_at_250_C": 13.3, "log10_rate_constant_per_second": {"r²SCAN+rVV10": [0.5, 3.0, 4.6, 5.8], "rev-vdW-DF2": [2.0, 4.2, 5.7, 6.7], "optB88-vdW": [2.0, 4.2, 5.6, 6.7], "spread": [1.5, 1.2, 1.1, 0.9]}}}]}, "notes_on_the_results": {"doubts": ["The layer is crowded, in that its weakest molecule gains 0.4 eV less than a lone one in r²SCAN+rVV10. Any one molecule's loss can relieve that, so a fast loss may only thin the layer.", "In C₃H₇O* → C₃H₆ + O* + H* nothing was followed to the gas. Its products lie where the path ended, which may be far above their lowest places. So the molecule may decompose nearly as fast as it crosses that top."]}, "run_times": ["r²SCAN+rVV10 relaxation, with the learned potential PET-MAD choosing the steps, 2 runs (156 to 166 atoms): 223 to 391 s each on 16 vCPUs (AMD EPYC, Intel Xeon).", "r²SCAN+rVV10 single point, with a search for lower electronic states, 8 runs (156 to 166 atoms): 1,519 to 3,338 s each on 16 vCPUs (AMD EPYC, Intel Xeon).", "search for the step's paths with the learned potential PET-MAD and D3(BJ), 3 runs (166 atoms): 2,575 to 5,951 s each on 32 vCPUs (AMD EPYC).", "r²SCAN+rVV10 search for saddles and their ends in the DFT code, with the learned potential PET-MAD choosing the steps, 2 runs (166 atoms): 4,334 to 5,597 s each on 16 vCPUs (AMD EPYC).", "r²SCAN+rVV10 relaxation of a molecule in the DFT code, with the learned potential PET-MAD choosing the steps (10 atoms): 67 s on 8 vCPUs (Intel Xeon).", "r²SCAN+rVV10 single point of a molecule in the DFT code, with a search for lower electronic states (10 atoms): 71 s on 8 vCPUs (Intel Xeon).", "rev-vdW-DF2 single point of a molecule in the DFT code, with a search for lower electronic states (10 atoms): 70 s on 8 vCPUs (Intel Xeon).", "optB88-vdW single point of a molecule in the DFT code, with a search for lower electronic states (10 atoms): 56 s on 8 vCPUs (Intel Xeon).", "RPBE single point of a molecule in the DFT code, with a search for lower electronic states (10 atoms): 28 s on 8 vCPUs (Intel Xeon).", "rev-vdW-DF2 single point, with a search for lower electronic states (166 atoms): 2,761 s on 16 vCPUs (Intel Xeon).", "optB88-vdW single point, with a search for lower electronic states (166 atoms): 2,160 s on 16 vCPUs (Intel Xeon).", "RPBE single point, with a search for lower electronic states (166 atoms): 3,778 s on 16 vCPUs (Intel Xeon).", "rev-vdW-DF2 single points on 3 structures in the DFT code, with a search for lower electronic states (166 atoms): 6,501 s on 16 vCPUs (Intel Xeon).", "optB88-vdW single points on 3 structures in the DFT code, with a search for lower electronic states (166 atoms): 3,781 s on 16 vCPUs (Intel Xeon).", "RPBE single points on 3 structures in the DFT code, with a search for lower electronic states (166 atoms): 9,113 s on 16 vCPUs (Intel Xeon).", "rev-vdW-DF2 single points on 2 structures in the DFT code, with a search for lower electronic states (166 atoms): 1,873 s on 16 vCPUs (AMD EPYC).", "optB88-vdW single points on 2 structures in the DFT code, with a search for lower electronic states (166 atoms): 1,705 s on 16 vCPUs (AMD EPYC).", "RPBE single points on 2 structures in the DFT code, with a search for lower electronic states (166 atoms): 1,319 s on 16 vCPUs (AMD EPYC).", "r²SCAN+rVV10 force constants by finite differences in the DFT code, 4 runs (156 to 166 atoms): 756 to 13,102 s each on 16 vCPUs (AMD EPYC, Intel Xeon).", "r²SCAN+rVV10 force constants by finite differences in the DFT code (10 atoms): 680 s on 8 vCPUs (Intel Xeon)."]}